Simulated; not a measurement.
{"formula": "Rb2TcCl5F", "space_group": "I4mm", "property": "Bader charges", "method": {"name": "r²SCAN+rVV10, with Bader's analysis of the density", "program": "our DFT code", "known_error": "In our tests on over 100 crystals, our DFT code's and VASP's mean charges of an element differed by 0.01 e in the median, and by about 0.3 e at most, in perchlorates, where our DFT code's match a calculation with all the electrons."}, "notes": ["A Bader charge is not an oxidation state: in a salt it's usually smaller, and in an alloy it also counts how the atoms share the space.", "Our own script averages the atoms' charges, and gives any maximum of the density on a bond between two like atoms of a non-metal or metalloid to those atoms.", "The remaining notes are on the crystal's structure and ground state.", "Without a U, the gap in r²SCAN+rVV10 of a compound with moments on an open d shell can be several times too narrow.", "r²SCAN+rVV10 can choose the wrong magnetic order, or give one to a crystal that really has none."], "values": {"mean_charges_e": {"Rb": 0.88, "Tc": 1.84, "Cl": -0.59, "F": -0.68}, "mean_basin_volumes_Å3": {"Rb": 27.0, "Tc": 11.9, "Cl": 29.3, "F": 18.6}}, "structure": {"cell": {"a": 6.923, "c": 9.687}, "sites": [["Rb", "4b", 0, 0.5, 0], ["Tc", "2a", 0, 0, 0.2499], ["Cl", "2a", 0, 0, 0.0073], ["Cl", "8c", 0.2413, 0.2413, 0.2511], ["F", "2a", 0, 0, 0.4499]], "relaxed_in": "r²SCAN+rVV10", "starting_structure": "a calculated one from the Alexandria database"}, "ground_state": {"method": "r²SCAN+rVV10", "program": "our DFT code", "energy_above_hull_meV_per_atom": 26, "magnetic_order": "antiferromagnetic"}, "run_times": {"this_property": ["Our DFT code, r²SCAN+rVV10 single point with Bader charges (18 atoms, 96 k-points, spin-polarised): 57 s on 16 vCPUs (Intel Xeon)."]}}